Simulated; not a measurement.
{"formula": "LaH2", "space_group": "Fm-3m", "property": "relaxed structure and ground state", "method": {"name": "AM05", "program": "VASP 6.6.1", "in_general": "The crystal is relaxed with density functional theory in VASP, a plane-wave PAW code, using AM05, a GGA functional, with spin. DFT starts from a learned potential's guess (PET-MAD or PET-OMat) where that lies near the starting structure, and from the starting structure too where the guess goes far. A few collinear magnetic orders are tried wherever a moment survives, and the relaxation keeps the starting symmetry unless such an order lowers it. All this is at 0 K, for perfectly ordered crystals, without zero-point energy, spin–orbit coupling, a Hubbard U or long-range dispersion forces. VASP gives the energies, forces and stresses, and our own optimiser moves the atoms and the cell, with the stress corrected for the finite cutoff.", "caveats": ["H₂ and N₂ may have been run in smaller boxes in this functional, which moves their energies by about 4 and 3 meV per atom."]}, "structure": {"cell": {"a": 5.606}, "sites": [["La", "4a", 0, 0, 0], ["H", "8c", 0.25, 0.25, 0.25]], "relaxed_in": "AM05", "starting_structure": "a measured one from the Crystallography Open Database", "before_relaxation": {"space_group": "Fm-3m", "cell": {"a": 5.658}, "sites": [["La", "4a", 0, 0, 0], ["H", "8c", 0.25, 0.25, 0.25]]}}, "values": {"volume_Å3_per_atom": 14.69, "density_g_per_cm3": 5.31, "formation_energy_eV_per_atom": -0.606, "band_gap_eV": 0.0, "magnetic_order": "none"}, "measured": ["Measured at an unlisted temperature: a = 5.658 Å (Zeitschrift für Physikalische Chemie (Frankfurt Am Main) 114, 45, 1979; COD 1538926). The relaxed volume is 2.7% smaller."], "notes_on_the_results": {"notes": ["Relaxed LaH₂: space group Fm-3m, 3 atoms in the primitive cell, 14.69 Å³ per atom, 5.31 g/cm³", "Neighbours: La has 8 H at 2.43 Å and 12 La at 3.96 Å [LaH₈ cube]. H has 4 La at 2.43 Å.", "Formation energy: −0.606 eV per atom, from double hcp La (space group P6_3/mmc) and H₂ molecules.", "Magnetism: no moments. No lower state came from starting with parallel spins. The first, coarse run had moments, which died in the relaxation.", "Band gap (AM05): none, so it is a metal. The density of states at the Fermi level, averaged over about 0.1 eV, is 0.32 per eV per atom."]}, "run_times": {"this_calculation": ["VASP, AM05 single point, 3 runs (3 atoms, light settings): from 18 s (5×5×5 k-mesh, spin-polarised) to 40 s (8×8×8 k-mesh) on 16 vCPUs, summing to 78 s.", "The learned potential PET-OMat, finite-difference Hessian to precondition DFT's relaxation, 3 runs (3 atoms): 9 to 10 s each on 4 vCPUs, summing to 29 s.", "VASP, AM05 relaxation, 3 runs (3 atoms, 3 steps): from 35 s (432 k-points, spin-polarised) to 43 s (14×14×14 k-mesh) on 16 vCPUs, summing to 2.0 min.", "VASP, AM05 single point with band energies (3 atoms, 1,024 k-points, bands at 96 k-points): 42 s on 16 vCPUs (Intel Xeon).", "Together these used 65 vCPU-minutes."]}}